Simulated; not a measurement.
{"conductor": "Al (fcc)", "grain_boundary": "asymmetric 52.2° boundary (5 -11 3)/(-5 -9 7) (Σ31)", "series": ["Asymmetric high-angle grain boundaries in Al (fcc)", "The asymmetric 52.2° boundary (5 -11 3)/(-5 -9 7) (Σ31) in cubic conductors"], "method_of_the_energies": "Plane-wave PAW DFT in our DFT code, at 0 K, without vibrations or spin–orbit coupling. The periodic cell has 190 atoms, and two boundaries about 16 Å apart, which an inversion makes alike. r²SCAN relaxed its atoms (to 0.015 eV/Å, on a coarser mesh, and without the program's test for saddles) and its third vector. The energies are single points on a mesh of 252 k-points in the whole zone, in 3 layers along the normal, with a Gaussian smearing of 0.15 eV extrapolated to none, and with the search for lower electronic states on. Those in PBEsol and RPBE are on r²SCAN's structures, scaled evenly to each method's own bulk volume. The plane waves fade out smoothly around 450 eV in r²SCAN, 450 eV in PBEsol and 450 eV in RPBE. The boundary's energy is the excess over the perfect crystal, on the same k-points in the plane, so that much of their error cancels.", "method_of_the_resistance": "Landauer transmission at zero bias between two semi-infinite perfect crystals, from plane-wave PAW DFT in our DFT code, in r²SCAN, PBEsol and LAK (the meta-GGA of Lebeda, Aschebrock and Kümmel), all on one structure. The junction's potential comes from a slab of 284 atoms, with about 15 Å or more of each crystal, k-points that span 38 Å or more, a Gaussian smearing of 0.1 eV and no search for lower electronic states. Each crystal's potential comes from a bulk run of its own. The plane waves fade out smoothly around 300 eV in r²SCAN, 300 eV in PBEsol and 570 eV in LAK. The conductance per area, G, is averaged over the electrons' energies at 300 K, with the atoms at rest, and is summed over 52 inequivalent k-points in r²SCAN, on a fixed mesh of 10×10. With G₁ and G₂ the perfect crystals' ballistic conductances, the specific resistance is 1/G − (1/G₁ + 1/G₂)/2, a formula that takes the arriving electrons' directions to be randomised. 1 fΩ m² is 10⁻¹⁵ Ω m². The junction is one boundary of the periodic cell, cut midway to the next on each side, and not relaxed again. The program's second, refined self-consistent run was left out.", "structure_found_by": "Learned potentials only proposed the structures. 2 independent searches, and one more from their best, made 2,691 trials on the learned NEP89 and PET-MAD-XS, many with annealing, that varied the grains' slide and the boundary's number of atoms. The learned PET-MAD ranked the best. r²SCAN relaxed 5 candidates, and this is the lowest that ended soundly, as the relaxation's mesh ranked them. No larger repeat was tried, and the search kept the boundary to a layer about 10 Å thick.", "tests": "These tests began from our usual meshes, which have a single layer of k-points along the normal. We tested one randomly drawn high-angle boundary in each of nine conductors, in r²SCAN. Grains about 1.7 times as thick changed the energy by at most 3%. Outside MoSi2, they changed the resistance by 4% in Cu and by under 2% in the rest. In six, 18 Å of each crystal in place of 11, and a finer sum over k-points, each changed the resistance by under 1%. MoSi2's changed by 7% with a longer slab and by 2% with a finer sum. Searches twice as long, from other seeds, changed the energy by at most 1.9% for eight boundaries in elemental metals and eight in compounds, but two of their resistances by 5 and 9%. For one boundary each in CoAl, RhAl, IrAl, NiSi and NiSi2, 22 Å of each crystal in place of 15 changed the resistance by at most 0.4%, though a crystal's potential had strayed by up to 0.5 eV. On 15 ordered grain boundaries in 11 conductors, 25 Å of each crystal in the slab changed the resistance by at most 0.5%. As a second code, SIESTA with TBtrans repeated 21 of our smaller general boundaries and faults in PBEsol, on the same structures and by the same formula. Of those, 9 had guests, and all were drawn at random. Our DFT code's whole resistance differed from SIESTA's by a median 0.9%, and by at most 19%.", "lab_check": "This method missed its lab check. As a share of what measured polycrystals show for each boundary crossed, which is itself uncertain by up to twofold, the median resistance of three to five clean general boundaries was about 110% in Al, 30% in Cu and 30% in Ni. Against less certain measurements it was about 110% in Ag, 50% in Au and 90% in Mo. In Zn the search gave too few boundaries to compare. Earlier studies by this method missed too, as real boundaries in bulk metals resisted more than the calculated ones. These energies haven't been compared with measurements.", "geometry": {"chosen": "At random, from the boundaries with unlike planes on the two sides that fit a small periodic cell, are turned by over 15° and lie over 10° from a symmetric one, leaving out those near Σ3 to Σ11. It stands for a general boundary, but isn't a draw from a real film's.", "lower grain": {"plane": "(5 -11 3)", "along_x": "[-1 -1 -2]"}, "upper grain": {"plane": "(-5 -9 7)", "along_x": "[-1 -1 -2]"}, "disorientation_deg": 52.2, "that_smallest_equivalent_rotation's_axis_from_the_boundary's_normal_deg": 90, "sigma": 31, "largest_strain_of_either_grain_in_the_plane_percent": 0.0, "r²SCAN_lattice_constants_A": [3.995, 3.995, 3.995]}, "energy_J_m2": {"r²SCAN": 0.57, "PBEsol": 0.48, "RPBE": 0.43}, "resistance": {"r²SCAN": {"specific_resistance_fOhm_m2": 0.342, "conductance_per_fOhm_m2": 0.9498, "perfect_crystal's_ballistic_conductance_per_fOhm_m2": {"lower grain": 1.42, "upper grain": 1.39}, "percent_of_channels_reflected": {"lower grain": 33.3, "upper grain": 31.7}, "percent_that_must_reflect_for_want_of_a_channel_at_the_same_wavevector_of_this_cell": {"lower grain": 5.0, "upper grain": 3.0}, "change_in_the_resistance_on_every_other_k_point_percent": -4.4}, "PBEsol": {"specific_resistance_fOhm_m2": 0.303, "conductance_per_fOhm_m2": 1.027, "perfect_crystal's_ballistic_conductance_per_fOhm_m2": {"lower grain": 1.51, "upper grain": 1.47}, "percent_of_channels_reflected": {"lower grain": 31.9, "upper grain": 30.3}, "percent_that_must_reflect_for_want_of_a_channel_at_the_same_wavevector_of_this_cell": {"lower grain": 5.0, "upper grain": 3.0}, "change_in_the_resistance_on_every_other_k_point_percent": -3.5}, "LAK": {"specific_resistance_fOhm_m2": 0.35, "conductance_per_fOhm_m2": 0.9295, "perfect_crystal's_ballistic_conductance_per_fOhm_m2": {"lower grain": 1.39, "upper grain": 1.36}, "percent_of_channels_reflected": {"lower grain": 33.4, "upper grain": 31.8}, "percent_that_must_reflect_for_want_of_a_channel_at_the_same_wavevector_of_this_cell": {"lower grain": 5.0, "upper grain": 3.0}, "change_in_the_resistance_on_every_other_k_point_percent": -4.4}}, "its_range_across_methods_as_percent_of_their_mean": 14.4, "resistivity_that_one_such_boundary_across_a_line_every_10_nm_would_add_uOhm_cm": {"r²SCAN": 3.42, "PBEsol": 3.03, "LAK": 3.5}, "resistance_over_that_of_a_wall_that_scatters_every_electron_at_random": {"r²SCAN": 0.48, "PBEsol": 0.45, "LAK": 0.48}, "copper_by_the_same_methods": {"of": "the same boundary", "specific_resistance_fOhm_m2": {"r²SCAN": 0.193, "PBEsol": 0.193, "LAK": 0.199}, "this_one's_over_that": {"r²SCAN": 1.8, "PBEsol": 1.6, "LAK": 1.8}}, "the_boundary": {"about": "In r²SCAN, against the perfect crystal with as many atoms. An atom is disturbed if its dozen or so nearest neighbours lie, as a root mean square, over 0.28 Å from their places on either side.", "repeat's_area_A2": 99.3, "excess_volume_A3_per_A2": 0.35, "disturbed_atoms_per_nm2": 30.2, "thickness_of_their_layer_A": 4.8, "change_in_pairs_within_3.41_A_per_nm2": {"Al–Al": -12.1}, "shortest_distances_A": {"Al–Al": {"here": 2.57, "in_the_bulk": 2.82}}, "roomiest_hole's_distance_to_its_atoms_A": {"here": 2.26, "in_the_bulk": 2.0}}, "structure": {"repeat_in_the_plane_A": [[9.7849, 0.0, 0.0], [0.8154, 10.1517, 0.0]], "lower_crystal": {"fills_the_heights_below_A": 0.0, "vectors_A": [[-4.8924, 0.0, 0.0], [-0.8154, -10.1517, 0.0], [0.8154, 2.6853, 0.3209]], "atoms_A": [["Al", 5.3, 8.809, -0.16]]}, "atoms_between_A": [["Al", 0.404, 1.337, 0.167], ["Al", 5.296, 1.337, 0.166], ["Al", 1.22, 4.023, 0.489], ["Al", 6.112, 4.022, 0.489], ["Al", 6.933, 6.721, 0.816], ["Al", 2.04, 6.721, 0.817], ["Al", 7.743, 9.403, 1.135], ["Al", 2.851, 9.403, 1.136], ["Al", 7.741, 1.92, 1.439], ["Al", 2.848, 1.92, 1.439], ["Al", 3.672, 4.609, 1.739], ["Al", 8.565, 4.609, 1.739], ["Al", 9.385, 7.318, 2.068], ["Al", 4.493, 7.318, 2.068], ["Al", 10.189, 9.998, 2.423], ["Al", 5.296, 9.999, 2.423], ["Al", 5.294, 2.518, 2.754], ["Al", 0.402, 2.518, 2.755], ["Al", 6.123, 5.199, 3.059], ["Al", 1.23, 5.2, 3.06], ["Al", 6.925, 7.899, 3.401], ["Al", 2.033, 7.899, 3.403], ["Al", 6.91, 0.408, 3.728], ["Al", 2.018, 0.407, 3.729], ["Al", 2.854, 3.068, 3.974], ["Al", 7.748, 3.068, 3.974], ["Al", 3.695, 5.814, 4.241], ["Al", 8.587, 5.814, 4.242], ["Al", 9.382, 8.504, 4.651], ["Al", 4.49, 8.505, 4.651], ["Al", 4.463, 1.032, 5.048], ["Al", 9.356, 1.031, 5.049], ["Al", 5.309, 3.695, 5.367], ["Al", 0.416, 3.696, 5.368], ["Al", 6.09, 6.397, 5.664], ["Al", 1.197, 6.398, 5.664], ["Al", 6.888, 9.084, 6.058], ["Al", 1.996, 9.084, 6.061], ["Al", 1.988, 1.581, 6.318], ["Al", 6.879, 1.58, 6.318], ["Al", 7.774, 4.354, 6.342], ["Al", 2.882, 4.354, 6.343], ["Al", 3.633, 6.966, 6.771], ["Al", 8.526, 6.965, 6.771], ["Al", 9.341, 9.579, 7.254], ["Al", 4.45, 9.58, 7.255], ["Al", 4.323, 2.106, 7.756], ["Al", 9.216, 2.105, 7.756], ["Al", 1.772, 3.337, 8.42], ["Al", 6.664, 3.336, 8.422], ["Al", 4.337, 4.838, 8.543], ["Al", 9.228, 4.838, 8.543], ["Al", 1.845, 6.183, 8.737], ["Al", 6.737, 6.184, 8.738], ["Al", 6.781, 9.032, 9.047], ["Al", 1.89, 9.031, 9.053], ["Al", 4.343, 7.597, 9.241], ["Al", 9.236, 7.597, 9.241], ["Al", 3.472, 0.204, 9.812], ["Al", 8.364, 0.204, 9.811], ["Al", 5.91, 1.459, 10.157], ["Al", 1.018, 1.46, 10.157], ["Al", 3.509, 2.905, 10.464], ["Al", 8.4, 2.905, 10.465], ["Al", 1.032, 4.302, 10.84], ["Al", 5.925, 4.302, 10.84], ["Al", 3.474, 5.67, 11.079], ["Al", 8.367, 5.669, 11.08], ["Al", 5.959, 7.055, 11.379], ["Al", 1.067, 7.055, 11.379], ["Al", 8.353, 8.426, 11.703], ["Al", 3.461, 8.426, 11.704], ["Al", 1.033, 9.753, 12.021], ["Al", 5.925, 9.753, 12.022], ["Al", 7.56, 1.006, 12.387], ["Al", 2.667, 1.007, 12.388], ["Al", 5.118, 2.373, 12.71], ["Al", 0.225, 2.374, 12.711], ["Al", 2.675, 3.764, 13.026], ["Al", 7.568, 3.764, 13.026], ["Al", 10.002, 5.15, 13.345], ["Al", 5.11, 5.151, 13.345], ["Al", 7.558, 6.52, 13.656], ["Al", 2.665, 6.519, 13.656], ["Al", 9.998, 7.893, 13.965], ["Al", 5.106, 7.893, 13.966], ["Al", 2.665, 9.264, 14.305], ["Al", 7.558, 9.264, 14.306], ["Al", 9.193, 0.483, 14.623], ["Al", 4.3, 0.483, 14.623], ["Al", 6.747, 1.866, 14.949], ["Al", 1.855, 1.866, 14.949], ["Al", 4.299, 3.238, 15.272], ["Al", 9.191, 3.239, 15.272], ["Al", 6.743, 4.617, 15.589], ["Al", 1.851, 4.617, 15.589]], "upper_crystal": {"fills_the_heights_above_A": 15.75, "vectors_A": [[-4.8924, 0.0, 0.0], [-0.8154, -10.1517, 0.0], [2.4462, 1.3754, 0.3209]], "atoms_A": [["Al", 6.743, 4.617, 15.589]]}}, "run_times": ["r²SCAN relaxation of the bulk, in our DFT code (1 atoms): 5 s on 16 vCPUs (AMD EPYC).", "search for the boundary's low forms, on the learned potentials NEP89, PET-MAD-XS and PET-MAD, 3 runs: 1,859 to 1,917 s each on 32 vCPUs (AMD EPYC).", "r²SCAN relaxation of a form of the boundary, in our DFT code, 3 runs (192 to 196 atoms): 18 to 22 s each on one H100.", "r²SCAN single points of the grains' perfect crystals, in our DFT code (1 atoms): 29 s on 16 vCPUs (Intel Xeon).", "r²SCAN relaxation of a form of the boundary, in our DFT code, 2 runs (190 atoms): 488 to 713 s each on 16 vCPUs (Intel Xeon).", "r²SCAN single point of the bicrystal, in our DFT code (190 atoms): 54 s on one H100.", "r²SCAN single points of the grains' perfect crystals, in our DFT code (1 atoms): 15 s on one H100.", "PBEsol relaxation of the bulk, in our DFT code (1 atoms): 5 s on 16 vCPUs (AMD EPYC).", "PBEsol single point of the bicrystal, in our DFT code (190 atoms): 64 s on one H100.", "PBEsol single points of the grains' perfect crystals, in our DFT code (1 atoms): 22 s on one H100.", "RPBE relaxation of the bulk, in our DFT code (1 atoms): 6 s on 16 vCPUs (AMD EPYC).", "RPBE single point of the bicrystal, in our DFT code (190 atoms): 41 s on one H100.", "RPBE single points of the grains' perfect crystals, in our DFT code (1 atoms): 13 s on one H100.", "r²SCAN transmission in our DFT code (284 atoms): 68 s on one H100.", "PBEsol transmission in our DFT code (284 atoms): 57 s on one H100.", "LAK transmission in our DFT code (284 atoms): 152 s on one H100."]}